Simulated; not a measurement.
{"formula": "CeRu2Al10", "space_group": "Cmcm", "property": "orbital make-up of the electronic states", "method": {"name": "r²SCAN, with Löwdin's projections of the states", "program": "our DFT code", "known_error": "In our tests on 61 crystals, our DFT code and VASP agreed within 0.05 eV on a centre and 1 point on a share nine times in ten, but another choice of orbitals often changes a share by 10 to 60% of itself, and typically moves a centre by 0.1 eV, or by 0.3 for an early metal's d and 0.7 for a metal's p."}, "notes": ["Our DFT code projects the states on free atoms' orbitals, made orthogonal by Löwdin's method, and our own script averages over energy, so counts and shares are approximate.", "A shell's centre is the mean energy of the middle 80% of its filled states, over all its element's atoms, and its marks are the means around their 10% and 90% points. Its count includes its share of the bonds, so a formally empty shell has one too.", "Energies are from the Fermi level, and states are counted down to −12 eV, or −17 for Ce 5d and Al 3p. A shell may have gaps between its marks, so its centre is a mean and needn't be a level. Weight in a distant band can pull a mark far out, and the centre too.", "Densities of states are of both spins, and are converged to about 5%, except beside narrow peaks and in dips. Those at the Fermi level are averaged over about 0.1 eV, so beside a steep edge they take in its tail.", "The rest of the states lies in shells that aren't named, such as most elements' outer s, or in no orbital, as between the atoms. Most metals' empty p shells aren't projected on, so their neighbours' counts and shares take in part of that weight.", "The d shell of Ce is wide enough to take in part of the neighbours' states, so its weight in the filled states and at the Fermi level can be too high.", "These states are calculated without spin–orbit coupling, which would split Ce 4f.", "The remaining notes are on the crystal's structure and ground state.", "r²SCAN leaves the 4f electron of trivalent Ce at the Fermi level, which can make an insulator a metal. A partly filled 4f shell has several states in r²SCAN, and a calculation can end in one that is up to 0.1 eV per atom above the lowest.", "r²SCAN can give a metal moments that are too large, or that the real one lacks, and can choose the wrong order."], "structure": {"cell": {"a": 9.054, "b": 10.264, "c": 9.118}, "sites": [["Ce", "4c", 0, 0.1228, 0.25], ["Ru", "8d", 0.25, 0.25, 0], ["Al", "8e", 0.2276, 0, 0], ["Al", "8f", 0, 0.1611, 0.601], ["Al", "8f", 0, 0.3776, 0.0517], ["Al", "8g", 0.1488, 0.6299, 0.25], ["Al", "8g", 0.2276, 0.3647, 0.25]], "relaxed_in": "r²SCAN", "starting_structure": "a measured one from the Crystallography Open Database"}, "values": {"filled_shells": {"Ce 5d": {"electrons_per_atom": 2.6, "centre_eV": -2.75, "lower_mark_eV": -6.4, "upper_mark_eV": -0.7}, "Ce 4f": {"electrons_per_atom": 1.1, "centre_eV": -0.5, "lower_mark_eV": -2.0, "upper_mark_eV": -0.1}, "Ru 4d": {"electrons_per_atom": 7.7, "centre_eV": -2.76, "lower_mark_eV": -5.1, "upper_mark_eV": -1.1}, "Al 3p": {"electrons_per_atom": 2.1, "centre_eV": -3.95, "lower_mark_eV": -8.1, "upper_mark_eV": -1.0}}, "states_at_the_fermi_level_per_eV_per_atom": 0.25, "mean_states_per_eV_per_atom_in_ranges_from_the_fermi_level": {"−1.5 to 0 eV": 0.46, "−0.3 to 0 eV": 0.36, "0 to 0.3 eV": 0.29, "0 to 1.5 eV": 0.86}, "shares_at_the_fermi_level_percent": {"Ce 4f": 33, "Al 3p": 33, "Ru 4d": 15, "Ce 5d": 9, "the rest": 11}, "states_at_the_fermi_level_per_eV_per_atom_of_its_element": {"Ce 5d": 0.31, "Ce 4f": 1.07, "Ru 4d": 0.24, "Al 3p": 0.11}}, "ground_state": {"method": "r²SCAN", "program": "our DFT code", "energy_above_hull_meV_per_atom": 0, "magnetic_order": "antiferromagnetic"}, "notes_on_the_results": {"notes": ["Within 1.5 eV of the Fermi level the density of states, per eV and atom and averaged over about 0.1 eV, is highest (1.81) at +1.25 eV. It stays above half of that from +0.98 to +1.43 eV. Within 1.5 eV of the Fermi level it is lowest (0.25) at −0.05 eV."]}, "run_times": {"this_property": ["Our DFT code, r²SCAN single point with density of states, with its SCF unconverged (52 atoms, 100 k-points, 8×8×8 k-mesh for the density of states, spin-polarised): 14 min on 16 vCPUs (AMD EPYC).", "Our DFT code, r²SCAN single point with density of states (52 atoms, 100 k-points, 8×8×8 k-mesh for the density of states, spin-polarised): 33 min on 32 vCPUs (Intel Xeon).", "Together these used 21 vCPU-hours."]}}